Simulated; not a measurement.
{"formula": "Rh2TiIn", "space_group": "P4/mmm", "property": "optical response and colour of a metal", "method": {"name": "r²SCAN", "program": "dft", "known_error": "In our tests on 21 metals, its reflectance near 633 nm missed the measured one by 4 percentage points in the median, but by 19 to 28 in copper, TiN and AuAl₂, and in an earlier test by 38 in VN."}, "notes": ["The spectrum is that of independent particles, without local fields or spin–orbit coupling. The free electrons' damping isn't calculated, but taken as 0.1 eV. The transitions between bands are smeared by 0.1 eV, and their lifetimes, which would smooth peaks and dips, are left out.", "A reflectance is a flat surface's at normal incidence, and the colour is that of its mirror reflection in daylight. They and ε are means over polarisations. The film is free-standing and has that mean ε, and the sunlight is AM1.5G. The sphere is far smaller than the wavelength, and a value for a range is a mean over photon energy.", "The lowest plasmon is taken as the first energy at which ε₁ rises through zero with an ε₂ under 2, or under 5 if that zero is sharp. The strongest peak of energy loss can lie far higher. Over 8 eV ε₁ often grazes zero, so the plasmon can be many eV wide, and another zero could have counted. Its energy hasn't been tested against measurement."], "caution": "The crystal's structure or ground state is in some doubt; see the notes after the results.", "structure": {"cell": {"a": 3.062, "c": 6.697}, "sites": [["Rh", "2g", 0, 0, 0.222], ["Ti", "1c", 0.5, 0.5, 0], ["In", "1d", 0.5, 0.5, 0.5]], "relaxed_in": "r²SCAN", "starting_structure": "a calculated one from the Alexandria database"}, "values": {"unscreened_plasma_energy_of_free_electrons_eV": 4.21, "least_unscreened_plasma_energy_over_polarisations_eV": 2.94, "polarisation_of_plasmon_and_onset": "along c", "lowest_plasmon_eV": 12.48, "interband_onset_eV": null, "reflectance_percent": {"450 nm": 50, "550 nm": 49, "633 nm": 48, "650 nm": 47}, "permittivity_at_633_nm": {"ε1": 14, "ε2": 19}, "interband_ε2": {"0.5 eV": 31, "0.75 eV": 25, "1 eV": 19, "1.25 eV": 19, "1.5 eV": 15, "2 eV": 20, "3 eV": 20, "5 eV": 10}, "colour_CIELAB": {"L*": 76, "a*": -1, "b*": -1, "C*": 2}, "sunlight_absorbed_by_an_opaque_piece_percent": 48, "daylight_through_a_10_nm_film_percent": 20, "width_of_hyperbolic_range_eV": 0.0, "absorption_of_a_small_sphere_in_water_um2_per_um3": {"400 to 700 nm": 9.5, "700 to 1350 nm": 5.7}, "mean_interband_ε2_from_800_to_2500_nm": 21}, "ground_state": {"method": "r²SCAN", "program": "dft", "energy_above_hull_meV_per_atom": 39, "magnetic_order": "none"}, "notes_on_the_results": {"notes": ["The free electrons' plasma energy is 4.21 eV (2.9 across c and 6.0 along c). The plasmon is given for light polarised along c, where the crystal conducts best. That polarisation's ε₁ first rises through zero at 1.50 eV, but with an ε₂ of 13 that is too damped to count as a plasmon. The lowest zero that is sharp, or has little loss, is the plasmon at 12.48 eV.", "Up to 8 eV, the mean ε₂ of the transitions between bands has local peaks of 24 at 2.5 eV and 23 at 3.7 eV. For light polarised along c, the ε₂ of the transitions between bands is already over 1 at 0.3 eV, the lowest energy that is looked at, so no onset is given. A clear window, in which it stays under 1 just above the plasmon, is looked for only where the plasmon lies under 5 eV.", "At 633 nm, depending on the polarisation, it reflects 50% across c and 43% along c, a contrast of 7 points.", "Between 0.5 and 5 eV, a small sphere of it in water absorbs with its most prominent peak at 1.48 eV, where its cross-section for each volume is 7.4 μm² per μm³ and ε is −0.54 + 13i for the polarisation that absorbs most. By 5 eV that cross-section has risen further, to 49. The sphere's plasmon needs ε₁ near −3.5 and a small ε₂.", "From 0.49 eV to 1.49 eV, ε₁ is negative for one polarisation and positive for another. But to count as hyperbolic it has to be larger in size than ε₂ in both, and no such range is 0.05 eV wide. Within that stretch it comes nearest at 1.16 eV, where ε is 13 + 22i across c and −9.1 + 14i along c.", "The remaining notes are on the crystal's structure and ground state.", "The crystal lies 39 meV per atom above another structure of this formula, one from OQMD in space group I4/mmm."]}, "run_times": {"this_property": ["r²SCAN single point with independent-particle optics (4 atoms, 968 k-points, 484-point k-mesh for the optics, 65 bands, k·p interpolation between the k-points): 29 s on 4 vCPUs (AMD EPYC)."]}}